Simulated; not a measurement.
{"formula": "Sr2HfRuO6", "space_group": "Fm-3m", "property": "orbital make-up of the electronic states", "method": {"name": "r²SCAN, with Löwdin's projections of the states", "program": "our DFT code", "known_error": "In our tests on 61 crystals, our DFT code and VASP agreed within 0.05 eV on a centre and 1 point on a share nine times in ten, but another choice of orbitals often changes a share by 10 to 60% of itself, and typically moves a centre by 0.1 eV, or by 0.3 for an early metal's d and 0.7 for a metal's p."}, "notes": ["Our DFT code projects the states on free atoms' orbitals, made orthogonal by Löwdin's method, and our own script averages over energy, so counts and shares are approximate.", "A shell's centre is the mean energy of the middle 80% of its filled states, over all its element's atoms, and its marks are the means around their 10% and 90% points. Its count includes its share of the bonds, so a formally empty shell has one too.", "What a shell has below the lowest energy that is counted, as in the 2s bands of N, O and F, is left out, so its count can be short.", "Energies are from the Fermi level, and states are counted down to −12 eV. A shell may have gaps between its marks, so its centre is a mean and needn't be a level. Weight in a distant band can pull a mark far out, and the centre too.", "Densities of states are of both spins, and are converged to about 5%, except beside narrow peaks and in dips. Those at the Fermi level are averaged over about 0.1 eV, so beside a steep edge they take in its tail.", "The rest of the states lies in shells that aren't named, such as most elements' outer s, or in no orbital, as between the atoms. Most metals' empty p shells aren't projected on, so their neighbours' counts and shares take in part of that weight.", "The empty d shell of Sr is projected on for the shares, and not for the counts.", "The d shell of Sr is wide enough to take in part of the neighbours' states, so its weight at the Fermi level can be too high.", "These states are calculated without spin–orbit coupling, which would split Hf 5d.", "The remaining notes are on the crystal's structure and ground state.", "Without a U, r²SCAN can turn an insulating oxide or halide with moments into a metal.", "The magnetic orders were compared without spin–orbit coupling, which is strong on Ru, and can change which is lowest.", "r²SCAN can give a metal moments that are too large, or that the real one lacks, and can choose the wrong order."], "caution": "The crystal's structure or ground state is in some doubt; see the notes after the results.", "structure": {"cell": {"a": 8.035}, "sites": [["Sr", "8c", 0.25, 0.25, 0.25], ["Hf", "4a", 0, 0, 0], ["Ru", "4b", 0.5, 0.5, 0.5], ["O", "24e", 0.2546, 0, 0]], "relaxed_in": "r²SCAN", "starting_structure": "a calculated one from the Alexandria database"}, "values": {"filled_shells": {"Hf 5d": {"electrons_per_atom": 1.9, "centre_eV": -5.27, "lower_mark_eV": -7.1, "upper_mark_eV": -2.4}, "Ru 4d": {"electrons_per_atom": 5.9, "centre_eV": -4.29, "lower_mark_eV": -7.1, "upper_mark_eV": -0.6}, "O 2p": {"electrons_per_atom": 5.1, "centre_eV": -4.45, "lower_mark_eV": -6.7, "upper_mark_eV": -2.6}}, "states_at_the_fermi_level_per_eV_per_atom": 0.25, "mean_states_per_eV_per_atom_in_ranges_from_the_fermi_level": {"−1.5 to 0 eV": 0.21, "−0.3 to 0 eV": 0.18, "0 to 0.3 eV": 0.35, "0 to 1.5 eV": 0.13}, "shares_at_the_fermi_level_percent": {"Ru 4d": 68, "O 2p": 23, "Hf 5d": 4, "Sr 4d": 3, "the rest": 3}, "states_at_the_fermi_level_per_eV_per_atom_of_its_element": {"Sr 4d": 0.033, "Hf 5d": 0.1, "Ru 4d": 1.73, "O 2p": 0.098}}, "ground_state": {"method": "r²SCAN", "program": "our DFT code", "energy_above_hull_meV_per_atom": 16, "magnetic_order": "ferromagnetic"}, "notes_on_the_results": {"notes": ["Within 1.5 eV of the Fermi level the density of states, per eV and atom and averaged over about 0.1 eV, is highest (0.38) at +0.20 eV. It stays above half of that from −0.13 to +0.58 eV. Within 1.5 eV of the Fermi level it is lowest (0.000) at +1.40 eV.", "The remaining notes are on the crystal's structure and ground state.", "The Ru ions lie on a symmetry axis and, by a rough count from the net moment, may have their d level partly filled. Uniform strains that split it led to no clearly lower state, but no run started from a Jahn–Teller distortion that alternates from ion to ion. So r²SCAN could have missed a gap that needs such a distortion, or an order of the orbitals or charges."]}, "run_times": {"this_property": ["Our DFT code, r²SCAN single point with density of states, 2 runs (10 atoms, 8×8×8 k-mesh, 14×14×14 k-mesh for the density of states, spin-polarised): 19 to 22 s each on 16 vCPUs (Intel Xeon).", "Of these, the runs added for the analysis of the shells (methods run: r²SCAN) used 5.9 vCPU-minutes.", "Of these, the runs added for the analysis of the Fermi level (methods run: r²SCAN) used 5.1 vCPU-minutes.", "A calculation may also rest on runs that weren't added for it."]}}